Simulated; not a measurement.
{"formula": "Ag3NbS4", "space_group": "Pmn2_1", "property": "band gap under pressure", "method": {"name": "r²SCAN, from cells of slightly less and more volume with the shape and atoms relaxed, at 0 K", "program": "dft", "known_error": "In our tests of r²SCAN on nine mostly stiff crystals without moments, the gap's dE/d ln V was on average 1.0 eV from the measured one and its dE/dP 7 meV per GPa, though a soft crystal's error per GPa can be many times that."}, "notes": ["The remaining notes are on the crystal's structure and ground state.", "r²SCAN puts Cu's and Ag's filled d levels too high, so such a compound's gap is typically 0.6 to 1.1 eV too narrow, and can close."], "values": {"gap_slope_with_pressure_meV_per_GPa": -37.8, "gap_slope_with_log_volume_eV": 1.93, "least_direct_gap_slope_with_log_volume_eV": 2.2, "hydrostatic_bulk_modulus_GPa": 51.1}, "structure": {"cell": {"a": 7.915, "b": 6.957, "c": 6.803}, "sites": [["Ag", "2a", 0, 0.1535, 0], ["Ag", "4b", 0.2488, 0.3236, 0.4932], ["Nb", "2a", 0, 0.8235, 0.5136], ["S", "2a", 0, 0.1332, 0.6298], ["S", "2a", 0, 0.8257, 0.178], ["S", "4b", 0.2388, 0.6675, 0.6244]], "relaxed_in": "r²SCAN", "starting_structure": "a calculated one from the Open Quantum Materials Database"}, "ground_state": {"method": "r²SCAN", "program": "dft", "energy_above_hull_meV_per_atom": 9, "band_gap_eV": 1.44, "magnetic_order": "none"}, "notes_on_the_results": {"notes": ["With 2% less and more volume (steps of 0.02 in ln V), and the shape and atoms relaxed, the pressure changes by +1.04 and −1.01 GPa, which is a bulk modulus of 51.1 GPa. Each 1% of volume changes a by 0.52%, b by 0.46% and c by 0.02%.", "The r²SCAN gap changes by −37 meV when squeezed and by +40 meV when stretched, so dE/d ln V is 1.93 eV and dE/dP is −37.8 meV per GPa.", "The least direct gap changes by −46 meV when squeezed and by +42 meV when stretched, so its dE/d ln V is 2.20 eV and its dE/dP is −43.1 meV per GPa.", "The remaining notes are on the crystal's structure and ground state.", "The crystal lies 9 meV per atom above another structure of this formula, one built by analogy with a form of Cu₃NbS₄, in space group P-43m."]}, "run_times": {"this_property": ["r²SCAN relaxation in a fixed cell, 8 runs (16 atoms, 96 k-points): from 10 s (3 steps) to 44 s (6 steps) on 16 vCPUs, summing to 3.7 min.", "r²SCAN single point with band energies, 3 runs (16 atoms, 36 k-points, bands at 47 k-points): 16 to 30 s each on 16 vCPUs (Intel Xeon), summing to 75 s.", "Together these used 79 vCPU-minutes."]}}